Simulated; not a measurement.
{"formula": "SrCaCu2O4", "space_group": "Amm2", "property": "relaxed structure and formation energy", "method": {"name": "r²SCAN", "program": "dft", "known_error": "On oxides and halides in our tests, it missed measured formation enthalpies by 0.07 eV per atom and volumes by 1% on average. Its competing phases and elements may have used any of our builds. Put on one zero, their energies agreed within 0.13 meV per atom in nine of ten, but about one magnetic run in fifty ended in another state."}, "notes": ["A learned potential took the relaxation's first steps, and DFT finished it. No distortion of lower symmetry was looked for, except any that an order of spins or orbitals brings, so the crystal may be unstable against one.", "The hull is built from a list of measured and predicted phases of these elements, in the same method. Most of those were relaxed by a learned potential and then loosely by DFT, which in a few left the potential's cell as it was.", "In our tests the cohesive energies of 22 transition metals missed by 0.4 eV per atom on average, and a compound carries its elements' errors in proportion.", "A label such as Cu1 counts that element's sites, in the structure's order.", "The formation energy is relative to fcc Sr (ferromagnetic in r²SCAN, unlike the real metal; the moments lower that metal by about 8 meV per Sr atom), fcc Ca, fcc Cu and O₂ molecules.", "The relaxed crystal is itself among the listed phases, one from the Materials Project.", "Its gap is called direct or indirect in the zone of the magnetic cell, which is twice as large as the crystal's primitive cell and folds its bands.", "r²SCAN can choose the wrong magnetic order, or give one to a crystal that really has none."], "caution": "Some of these results are doubtful; see the notes after them.", "structure": {"cell": {"a": 3.871, "b": 3.452, "c": 16.032}, "sites": [["Sr", "2a", 0, 0, 0], ["Ca", "2b", 0.5, 0, 0.3395], ["Cu", "2a", 0, 0, 0.7334], ["Cu", "2b", 0.5, 0, 0.6093], ["O", "2a", 0, 0, 0.6156], ["O", "2a", 0, 0, 0.8502], ["O", "2b", 0.5, 0, 0.4881], ["O", "2b", 0.5, 0, 0.7297]], "relaxed_in": "r²SCAN", "before_relaxation": {"source": "a calculated one from the Materials Project", "space_group": "Amm2", "cell": {"a": 3.94, "b": 3.51, "c": 16.086}, "sites": [["Sr", "2a", 0, 0, 0], ["Ca", "2b", 0.5, 0, 0.3385], ["Cu", "2a", 0, 0, 0.7327], ["Cu", "2b", 0.5, 0, 0.6079], ["O", "2a", 0, 0, 0.6148], ["O", "2a", 0, 0, 0.8494], ["O", "2b", 0.5, 0, 0.4862], ["O", "2b", 0.5, 0, 0.7291]]}}, "values": {"formation_energy_eV_per_atom": -1.95, "energy_above_hull_meV_per_atom": 26, "cohesive_energy_eV_per_atom": 4.83, "band_gap_eV": 1.03, "gap_is_direct": false, "least_direct_gap_eV": 1.05, "density_g_per_cm3": 4.94, "volume_Å3_per_atom": 13.39, "magnetic_order": "antiferromagnetic", "kind_of_order_is_decided_in_this_method": true, "net_moment_μB_per_formula_unit": 0.0, "dimensions_of_bonding": 3, "is_polar": true, "nearest_neighbours_Å": {"Cu–O": 1.87, "Ca–O": 2.38, "Sr–O": 2.4}, "neighbours": {"Sr": "7 O (1 at 2.40, 2 at 2.53 and 4 at 2.60 Å)", "Ca": "7 O (1 at 2.38, 2 at 2.47 and 4 at 2.60 Å)", "Cu1": "4 O (1 at 1.87, 1 at 1.89 and 2 at 1.94 Å) [CuO₄ square]", "Cu2": "4 O (1 at 1.93 and 3 at 1.94 Å) [CuO₄ square]", "O1": "3 Cu (1 at 1.89 and 2 at 1.94 Å) and 2 Sr at 2.53 Å", "O2": "1 Cu at 1.87 Å, 1 Sr at 2.40 Å and 4 Ca at 2.60 Å", "O3": "1 Cu at 1.94 Å, 1 Ca at 2.38 Å and 4 Sr at 2.60 Å", "O4": "3 Cu (1 at 1.93 and 2 at 1.94 Å) and 2 Ca at 2.47 Å"}, "shortest_distances_of_other_pairs_Å": {"Cu–Cu": 2.78, "Ca–Cu": 3.1, "Sr–Cu": 3.13, "Sr–Sr": 3.45, "Ca–Ca": 3.45, "Sr–Ca": 3.65}, "lowest_mixture_of_other_formulas": [{"formula": "SrCuO2", "space_group": "Cmcm", "share_of_atoms": 0.5, "formation_energy_eV_per_atom": -1.941, "structure_is_from": "the Materials Project"}, {"formula": "Ca2CuO3", "space_group": "Immm", "share_of_atoms": 0.3, "formation_energy_eV_per_atom": -2.418, "structure_is_from": "the Materials Project"}, {"formula": "CaCu3O4", "space_group": "Pm-3n", "share_of_atoms": 0.2, "formation_energy_eV_per_atom": -1.402, "structure_is_from": "the Materials Project"}], "energy_above_that_mixture_meV_per_atom": 26}, "notes_on_the_results": {"notes": ["Through its 7 O, Sr shares faces with 2 Sr, edges with 2 Sr, 4 Ca and 4 Cu, and corners with 4 Sr and 3 Cu. Through its 7 O, Ca shares faces with 2 Ca, edges with 4 Sr, 2 Ca and 4 Cu, and corners with 4 Ca and 3 Cu. Through its 4 O, Cu1 shares edges with 4 Ca and 2 Cu, and corners with 3 Sr and 2 Cu (Cu–O–Cu 176°). Through its 4 O, Cu2 shares edges with 4 Sr and 2 Cu, and corners with 3 Ca and 2 Cu (Cu–O–Cu 174°).", "Another structure of this formula, one from the Materials Project in space group I4/mmm, is level with the crystal, and its volume is about 7% smaller.", "Without a U, the gap in r²SCAN of a compound with moments on an open d shell can be several times too narrow."]}, "run_times": {"relaxation_and_ground_state": ["r²SCAN single point, 16 runs: from 4 s (8 atoms, 160 k-points, light settings) to 62 s (16 atoms, 192 k-points, spin-polarised) on 4 vCPUs, summing to 7.1 min.", "r²SCAN relaxation, 7 runs (spin-polarised): from 33 s (8 atoms, 384 k-points, 5 steps) to 2.5 min (16 atoms, 80 k-points, 5 steps) on 4 vCPUs, summing to 7.8 min.", "r²SCAN single point with band energies, 2 runs (16 atoms, 192 k-points, spin-polarised): 3.9 min (bands at 92 k-points) and 5.5 min (bands at 172 k-points) on 4 vCPUs (Intel Xeon).", "r²SCAN single point with band energies (16 atoms, 192 k-points, bands at 45 k-points, spin-polarised): 23 s on 16 vCPUs (AMD EPYC).", "Together these used 1.7 vCPU-hours."]}}